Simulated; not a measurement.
{"formula": "MnFeSiO4", "space_group": "Pnma", "property": "relaxed structure and formation energy", "method": {"name": "r²SCAN+U (U = 1.7 eV on Mn and 2.5 eV on Fe)", "program": "dft", "known_error": "On oxides and halides with a U in our tests, it missed measured formation enthalpies by 0.03 eV per atom and volumes by 1% on average. Its competing phases and elements may have used any of our builds. Put on one zero, their energies agreed within 0.13 meV per atom in nine of ten, but about one magnetic run in fifty ended in another state."}, "notes": ["A learned potential took the relaxation's first steps, and DFT finished it. No distortion of lower symmetry was looked for, except any that an order of spins or orbitals brings, so the crystal may be unstable against one.", "The hull is built from a list of measured and predicted phases of these elements, in the same method. Most of those were relaxed by a learned potential and then loosely by DFT, which in a few left the potential's cell as it was.", "The energies of the metals with a U, and of O₂, F₂ and Cl₂, each have a shift that is fitted to measured formation enthalpies.", "A label such as O1 counts that element's sites, in the structure's order.", "The formation energy is relative to Mn's fitted energy, Fe's fitted energy, diamond Si and O₂'s fitted energy.", "Our list of phases has no other structure of this formula, so none was compared.", "The relaxed crystal is itself among the listed phases, one from the Materials Project.", "In our tests on oxides, the gap in r²SCAN with a U missed measured ones by 0.5 eV on average, and was about as often too wide as too narrow.", "r²SCAN+U can choose the wrong magnetic order, or give one to a crystal that really has none."], "caution": "Some of these results are doubtful; see the notes after them.", "structure": {"cell": {"a": 10.438, "b": 6.2, "c": 4.881}, "sites": [["Mn", "4a", 0, 0, 0], ["Fe", "4c", 0.2184, 0.25, 0.4817], ["Si", "4c", 0.3998, 0.25, 0.9311], ["O", "4c", 0.0451, 0.25, 0.7062], ["O", "4c", 0.4048, 0.25, 0.2627], ["O", "8d", 0.1686, 0.5387, 0.2912]], "relaxed_in": "r²SCAN+U (U = 1.7 eV on Mn and 2.5 eV on Fe)", "before_relaxation": {"source": "a calculated one from the Materials Project", "space_group": "Pnma", "cell": {"a": 10.586, "b": 6.278, "c": 4.933}, "sites": [["Mn", "4a", 0, 0, 0], ["Fe", "4c", 0.2199, 0.25, 0.4823], ["Si", "4c", 0.4015, 0.25, 0.9294], ["O", "4c", 0.0464, 0.25, 0.7057], ["O", "4c", 0.4042, 0.25, 0.2606], ["O", "8d", 0.1665, 0.5395, 0.2878]]}}, "values": {"formation_energy_eV_per_atom": -2.358, "energy_above_hull_meV_per_atom": 8, "band_gap_eV": 2.43, "gap_is_direct": false, "least_direct_gap_eV": 2.54, "density_g_per_cm3": 4.27, "volume_Å3_per_atom": 11.28, "magnetic_order": "antiferromagnetic", "kind_of_order_is_decided_in_this_method": true, "net_moment_μB_per_formula_unit": 0.0, "dimensions_of_bonding": 3, "is_polar": false, "nearest_neighbours_Å": {"Si–O": 1.62, "Fe–O": 2.08, "Mn–O": 2.16}, "neighbours": {"Mn": "6 O (2 at 2.16, 2 at 2.18 and 2 at 2.27 Å) [MnO₆ octahedron, angles 71 to 109°]", "Fe": "6 O at 2.08 to 2.32 Å [FeO₆ octahedron, uneven bonds, angles 69 to 118°]", "Si": "4 O (1 at 1.62, 2 at 1.64 and 1 at 1.66 Å) [SiO₄ tetrahedron, angles 103 to 115°]", "O1": "1 Si at 1.66 Å, 1 Fe at 2.12 Å and 2 Mn at 2.16 Å", "O2": "1 Si at 1.62 Å, 2 Mn at 2.18 Å and 1 Fe at 2.22 Å", "O3": "1 Si at 1.64 Å, 2 Fe at 2.08 and 2.32 Å and 1 Mn at 2.27 Å"}, "shortest_distances_of_other_pairs_Å": {"Mn–Si": 2.81, "Fe–Si": 2.9, "Mn–Mn": 3.1, "Mn–Fe": 3.32, "Si–Si": 3.8, "Fe–Fe": 4.0}, "lowest_mixture_of_other_formulas": [{"formula": "Fe2SiO4", "space_group": "Pnma", "share_of_atoms": 0.5, "formation_energy_eV_per_atom": -2.203, "structure_is_from": "the Materials Project"}, {"formula": "Mn2SiO4", "space_group": "Pnma", "share_of_atoms": 0.5, "formation_energy_eV_per_atom": -2.529, "structure_is_from": "the Materials Project"}], "energy_above_that_mixture_meV_per_atom": 8}, "measured": ["Measured: density 4.249 g/cm³ (olivine, 298 K, X-ray diffraction)."], "notes_on_the_results": {"notes": ["Through its 6 O, Mn shares edges with 2 Mn, 2 Fe and 2 Si, and corners with 4 Fe and 2 Si. Through its 6 O, Fe shares edges with 2 Mn and 1 Si, and corners with 4 Mn, 4 Fe (Fe–O–Fe 130°) and 4 Si. Through its 4 O, Si shares edges with 2 Mn and 1 Fe, and corners with 2 Mn and 4 Fe.", "Occupations of the d shells' natural orbitals, out of 1 for each spin, with U = 2.5 eV on Fe and 1.7 eV on Mn: Mn, majority 1.00 × 2, 0.99 × 3 and minority 0.10, 0.09, 0.03 × 2, 0.02; Fe, majority 1.00 × 3, 0.99 × 2 and minority 0.99, 0.09 × 2, 0.04, 0.03.", "The electrons with a U may settle in several states, and this is the lowest that a search found in this cell.", "The band gap is indirect, from the zone-boundary point k = (0, 0, 0.5) to Γ. The least direct gap lies at Γ. Here k is in the reciprocal axes of the conventional cell."]}, "run_times": {"relaxation_and_ground_state": ["The learned potential PET-OMat, first guess at the structure, which DFT may not use (28 atoms): 11 s on 4 vCPUs (AMD EPYC).", "r²SCAN+U single point, 4 runs (28 atoms, spin-polarised): from 9 s (16 k-points, light settings) to 41 s (36 k-points) on 4 vCPUs, summing to 86 s.", "r²SCAN+U single point, 2 runs (28 atoms, spin-polarised): 9 s (36 k-points) and 17 s (120 k-points) on 16 vCPUs (AMD EPYC).", "r²SCAN+U single point, 2 runs (28 atoms, 120 k-points, spin-polarised): 4 s each on one H100 GPU.", "r²SCAN+U search for the lowest filling of the orbitals, 2 runs (28 atoms, 8 k-points, spin-polarised, light settings): 13 s to 4.3 min each on 4 vCPUs.", "r²SCAN+U relaxation (28 atoms, 36 k-points, spin-polarised, 6 steps): 65 s on 4 vCPUs (AMD EPYC).", "r²SCAN+U relaxation (28 atoms, 120 k-points, spin-polarised, 5 steps): 6 s on one H100 GPU.", "r²SCAN+U relaxation (28 atoms, 120 k-points, spin-polarised, 5 steps): 1.7 min on 16 vCPUs (Intel Xeon).", "r²SCAN+U single point, 5 runs (28 atoms, spin-polarised, light settings): from 27 s to 43 s (both of those: 36 k-points) on 4 vCPUs (AMD EPYC), summing to 2.9 min.", "r²SCAN+U single point, 32 runs (spin-polarised, light settings): from 11 s (28 atoms, 36 k-points) to 24 s (56 atoms, 16 k-points) on 16 vCPUs, summing to 8.7 min.", "r²SCAN+U single point with band energies (28 atoms, 120 k-points, bands at 93 k-points, spin-polarised): 32 s on 16 vCPUs (AMD EPYC).", "r²SCAN+U single point with band energies (28 atoms, 120 k-points, bands at 10 k-points, spin-polarised): 52 s on 4 vCPUs (Intel Xeon 6975P-C).", "Together these used 3.8 vCPU-hours and 14 s of an H100."]}}